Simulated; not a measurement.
{"formula": "Mg5Rh4Bi", "space_group": "P4/mmm", "property": "orbital make-up of the electronic states", "method": {"name": "r²SCAN, with Löwdin's projections of the states", "program": "our DFT code", "known_error": "In our tests on 61 crystals, our DFT code and VASP agreed within 0.05 eV on a centre and 1 point on a share nine times in ten, but another choice of orbitals often changes a share by 10 to 60% of itself, and typically moves a centre by 0.1 eV, or by 0.3 for an early metal's d and 0.7 for a metal's p."}, "notes": ["Our DFT code projects the states on free atoms' orbitals, made orthogonal by Löwdin's method, and our own script averages over energy, so counts and shares are approximate.", "A shell's centre is the mean energy of the middle 80% of its filled states, over all its element's atoms, and its marks are the means around their 10% and 90% points. Its count includes its share of the bonds, so a formally empty shell has one too.", "Energies are from the Fermi level, and states are counted down to −12 eV, or −17 for Bi 6s and Bi 6p. A shell may have gaps between its marks, so its centre is a mean and needn't be a level. Weight in a distant band can pull a mark far out, and the centre too.", "Densities of states are of both spins, and are converged to about 5%, except beside narrow peaks and in dips. Those at the Fermi level are averaged over about 0.1 eV, so beside a steep edge they take in its tail.", "The rest of the states lies in shells that aren't named, such as most elements' outer s, or in no orbital, as between the atoms. Most metals' empty p shells aren't projected on, so their neighbours' counts and shares take in part of that weight.", "These states are calculated without spin–orbit coupling, which would split Bi 6p."], "structure": {"cell": {"a": 3.183, "c": 16.699}, "sites": [["Mg", "1a", 0, 0, 0], ["Mg", "2g", 0, 0, 0.1785], ["Mg", "2g", 0, 0, 0.3536], ["Rh", "2h", 0.5, 0.5, 0.0891], ["Rh", "2h", 0.5, 0.5, 0.2708], ["Bi", "1d", 0.5, 0.5, 0.5]], "relaxed_in": "r²SCAN", "starting_structure": "a calculated one from the Alexandria database"}, "values": {"filled_shells": {"Rh 4d": {"electrons_per_atom": 8.9, "centre_eV": -1.82, "lower_mark_eV": -3.3, "upper_mark_eV": -0.6}, "Bi 6s": {"electrons_per_atom": 1.9, "centre_eV": -11.08, "lower_mark_eV": -13.2, "upper_mark_eV": -5.1}, "Bi 6p": {"electrons_per_atom": 3.7, "centre_eV": -3.32, "lower_mark_eV": -7.1, "upper_mark_eV": -0.8}}, "states_at_the_fermi_level_per_eV_per_atom": 0.39, "mean_states_per_eV_per_atom_in_ranges_from_the_fermi_level": {"−1.5 to 0 eV": 1.18, "−0.3 to 0 eV": 0.43, "0 to 0.3 eV": 0.39, "0 to 1.5 eV": 0.31}, "shares_at_the_fermi_level_percent": {"Rh 4d": 56, "Bi 6p": 9, "Bi 6s": 1, "the rest": 34}, "states_at_the_fermi_level_per_eV_per_atom_of_its_element": {"Rh 4d": 0.55, "Bi 6s": 0.028, "Bi 6p": 0.35}}, "ground_state": {"method": "r²SCAN", "program": "our DFT code", "energy_above_hull_meV_per_atom": 61, "magnetic_order": "none"}, "notes_on_the_results": {"notes": ["Within 1.5 eV of the Fermi level the density of states, per eV and atom and averaged over about 0.1 eV, is highest (1.84) at the lower end of that range. Within 1.5 eV of the Fermi level it is lowest (0.23) at +0.85 eV."]}, "run_times": {"this_property": ["Our DFT code, r²SCAN single point with density of states (10 atoms, 363 k-points, 1,764-point k-mesh for the density of states): 17 s on 16 vCPUs (AMD EPYC)."]}}